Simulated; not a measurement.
{"formula": "PaPu2O8", "space_group": "P1", "property": "refractive index and optical absorption", "method": {"name": "r²SCAN by independent particles, moved to HSE06's gap, without excitons, local fields, phonons or spin–orbit coupling", "program": "dft", "known_error": "We have no test on magnets, and in our tests on 54 other crystals with direct gaps over 1.2 eV, it missed the refractive index measured below the gap by 3% on average."}, "notes": ["Spin–orbit coupling, which is left out, splits a partly filled f shell, and may change the gap and this spectrum markedly.", "The onsets share the error of HSE06's gap. We have no test on such magnets, and in our tests on four magnetic dioxides of actinides HSE06 missed the measured gap by 0.3 eV on average.", "Coordinates of k are in the reciprocal axes of the conventional cell.", "The remaining notes are on the crystal's structure and ground state.", "Few compounds of Pa have been made, so a missing competing phase is likelier than usual.", "A partly filled 5f shell has several states in r²SCAN, and a calculation can end in one that is up to 0.1 eV per atom above the lowest, with another gap and another ranking of the magnetic orders.", "r²SCAN puts the filled 5f levels of plutonium too high and the empty ones too low, so the real gap may be much wider than r²SCAN's, as it was by 1.5 to 2 eV in our tests of three dioxides.", "The ground state's two gaps alone don't show whether spin–orbit coupling has inverted the bands.", "With spin–orbit coupling a gap in r²SCAN is usually too narrow, unless the bands are inverted, so it needn't be nearer the real one than the gap without.", "r²SCAN can choose the wrong magnetic order, or give one to a crystal that really has none."], "caution": "Some of these results are doubtful; see the notes after them.", "values": {"refractive_index_at_long_wavelengths": 2.16, "electronic_permittivity": 4.65, "refractive_index_at_589_nm": 2.26, "refractive_index_at_589_nm_by_polarisation": {"at 37° from b": 2.23, "at 38° from c": 2.27, "at 16° from a": 2.29}, "birefringence_at_long_wavelengths": 0.046, "birefringence_at_589_nm": 0.054, "abbe_number": null, "onset_of_direct_absorption_at_1_per_μm_eV": 2.51, "onset_above_band_gap_eV": 0.15, "onset_of_direct_absorption_at_10_per_μm_eV": 3.67, "direct_absorption_at_589_nm_per_μm": 0, "efficiency_of_an_ideal_solar_cell_0.5_μm_thick_by_direct_absorption_percent": 11.7}, "structure": {"cell": {"a": 4.159, "b": 5.735, "c": 7.957, "alpha": 97.28, "beta": 91.98, "gamma": 109.3}, "sites": [["Pa", "1a", 0, 0, 0], ["Pu", "1a", 0.3839, 0.6996, 0.308], ["Pu", "1a", 0.7651, 0.3903, 0.6249], ["O", "1a", 0.2324, 0.4005, 0.1531], ["O", "1a", 0.2691, 0.4104, 0.5938], ["O", "1a", 0.481, 0.941, 0.0565], ["O", "1a", 0.535, -0.0071, 0.46], ["O", "1a", 0.7351, 0.2341, 0.8158], ["O", "1a", 0.8181, 0.5487, 0.432], ["O", "1a", 0.9115, 0.7497, 0.7866], ["O", "1a", 0.9303, 0.8133, 0.2065]], "relaxed_in": "r²SCAN", "starting_structure": "a calculated one from the Alexandria database"}, "ground_state": {"method": "r²SCAN", "program": "dft", "energy_above_hull_meV_per_atom": 110, "magnetic_order": "ferromagnetic", "kind_of_order_is_decided_in_this_method": false}, "notes_on_the_results": {"notes": ["Every transition is moved up by 1.74 eV, which makes the least direct gap 2.37 eV, as in HSE06. That is also its band gap, to within 0.02 eV.", "The transition across r²SCAN's least direct gap, at the zone-boundary point k = (0.5, −0.5, 0.5), is forbidden or nearly so: its Kane energy 2|p|²/m is under 0.01 eV. No transition at that point up to 3.0 eV higher has a mean Kane energy of 1 eV.", "Some polarisation reaches 1 per μm at 2.38 eV, and at 2.54 eV all of them do, a spread of 0.16 eV. The first polarisation lies at 26° from c and the last at 60° from a, 84° apart. In between, the strongest absorption falls back to 0.86 per μm, at 2.47 eV.", "Up to 9 eV, the mean ε₂, smoothed by 0.1 eV, has peaks of 0.95 at 3.2 eV and 5.1 at 6.6 eV.", "The mean index rises by 0.1207 from 656 to 486 nm, for an Abbe number of 10.5, which doesn't count, since the crystal absorbs at or near those wavelengths.", "Sunlight (AM1.5G) offers 8.1 mA/cm² above the band gap of 2.36 eV, of which a film 500 nm thick on a mirror, with no reflection at its front, absorbs 6.2. With only the radiative loss of a perfect absorber with that gap, a film's efficiency would be 11.7%. That is as uncertain as the absorption near the edge.", "The shift exceeds the gap that it corrects, so the strength of the absorption near the edge is uncertain. Where that absorption is strong, the index is uncertain too, even at long wavelengths. In a magnet one shift for all transitions is crude, and those within an ion's own shell, which colour many such crystals, are missing. With Pa and Pu, spin–orbit coupling could lower the edge by anything from almost nothing to about 1.2 eV, and no value from this spectrum is corrected for that. If p, d or f levels of Pa and Pu form a band edge, spin–orbit coupling mixes them, which can brighten a weak or forbidden transition, though not one that parity forbids, and can shrink the spread between polarisations. r²SCAN misplaces the f levels of Pa and Pu, so the transitions from or to them are unreliable.", "The remaining notes are on the crystal's structure and ground state.", "The ground state's moments on plutonium are the spins alone, without the orbital moments that spin–orbit coupling brings. The real moments on plutonium, and their order, may be quite different, or they may vanish.", "The magnetic order is undecided, since the lowest states are too close to rank with confidence.", "The gap depends on the order: in r²SCAN and on the same k-points, another state, with opposed spins and no net moment, has a gap that is 0.05 eV wider."]}, "run_times": {"this_property": ["HSE06 single point with band energies, 2 runs (11 atoms, 48 k-points, bands at 3 k-points, spin-polarised): 6.5 to 8.6 min each on 16 vCPUs (Intel Xeon).", "PBEsol+U single point, 2 runs (11 atoms, 18 k-points, spin-polarised): 25 to 39 s each on 4 vCPUs (Intel Xeon).", "PBEsol+U search for the lowest filling of the orbitals (11 atoms, 18 k-points, spin-polarised, light settings): 78 s on 4 vCPUs (Intel Xeon).", "r²SCAN single point with independent-particle optics, 2 runs (11 atoms, 216 k-points, spin-polarised): 3.0 min (1 k-point for the optics, 52 empty bands) and 16 min (73 empty bands, k·p interpolation between the k-points) on 16 vCPUs (Intel Xeon).", "Together these used 9.2 vCPU-hours."]}}